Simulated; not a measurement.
{"formula": "PuSn2", "space_group": "I4_1/amd", "property": "Bader charges", "method": {"name": "r²SCAN, with Bader's analysis of the density", "program": "our DFT code", "known_error": "In our tests on over 100 crystals, our DFT code's and VASP's mean charges of an element differed by 0.01 e in the median, and by about 0.3 e at most, in perchlorates, where our DFT code's match a calculation with all the electrons."}, "notes": ["Sites are numbered by element in the order of the structure's list, and are given only where an element's atoms differ by 0.05 e or more.", "A Bader charge is not an oxidation state: in a salt it's usually smaller, and in an alloy it also counts how the atoms share the space.", "Our own script averages the atoms' charges, and gives any maximum of the density on a bond between two like atoms of a non-metal or metalloid to those atoms.", "Electrons between the atoms, as in an electride, count as an atom's unless the density has a maximum there.", "The values leave out spin–orbit coupling.", "The remaining notes are on the crystal's structure and ground state.", "A partly filled 5f shell has several states in r²SCAN, and a calculation can end in one that is up to 0.1 eV per atom above the lowest, with another gap and another ranking of the magnetic orders. In our tests, r²SCAN's volumes for metals with moments on plutonium ran from 6% too small to 10% too large.", "The ground state's moments on plutonium are the spins alone, without the orbital moments that spin–orbit coupling brings. The real moments on plutonium, and their order, may be quite different, and in many such metals they vanish.", "DFT can miss strong correlation in the 5f bands of plutonium, so the real states at the Fermi level may be quite different.", "r²SCAN can give a metal moments that are too large, or that the real one lacks, and can choose the wrong order."], "caution": "The crystal's structure or ground state is in some doubt; see the notes after the results.", "values": {"mean_charges_e": {"Pu": 1.07, "Sn": -0.54}, "charges_of_unlike_sites_e": {"Sn1": -0.4, "Sn2": -0.68}, "mean_basin_volumes_Å3": {"Pu": 23.1, "Sn": 27.8}}, "structure": {"origin_choice": 2, "cell": {"a": 4.613, "c": 29.579}, "sites": [["Pu", "8e", 0, 0.25, 0.2995], ["Sn", "8e", 0, 0.25, 0.1236], ["Sn", "8e", 0, 0.25, 0.7879]], "relaxed_in": "r²SCAN", "starting_structure": "a calculated one from the Materials Project"}, "ground_state": {"method": "r²SCAN", "program": "our DFT code", "energy_above_hull_meV_per_atom": 10, "magnetic_order": "antiferromagnetic"}, "notes_on_the_results": {"notes": ["The remaining notes are on the crystal's structure and ground state.", "In its magnetic order, a distortion strains the crystal by up to 0.5% and shifts atoms by up to 0.03 Å, which is averaged out in the structure that is given."]}, "run_times": {"this_property": ["Our DFT code, r²SCAN single point with Bader charges (24 atoms, 192 k-points, spin-polarised): 5.2 min on 16 vCPUs (AMD EPYC)."]}}